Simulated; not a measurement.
{"reaction": "InCl2(O2CH) → InCl2 + O2CH", "what": "Loss of O2CH from dichloro(formato)indium as a radical, in the gas", "ligands": {"O2CH": "formato"}, "about": "Each species is calculated as one uncharged molecule in vacuum, in its lowest form found, whatever its form in a real solid, liquid or vapour. Molecules are chosen to fill series, and some have never been made.", "series": ["Loss of O2CH from MCl2(O2CH) as a radical, in the gas", "Loss of X from InCl2X as a radical, in the gas"], "method": {"program": "The DFT code, in Gaussian basis sets, with all electrons and scalar relativity (X2C).", "structures": "Shapes, conformers and spins were searched with the learned potential OrbMol-v2. The lowest few of each spin were then relaxed in PBE0-D3(BJ), which also gave the harmonic vibrations. That used x2c-TZVPPall on C and H, and the energies' basis on other atoms.", "energies": "Single points on those structures, each with a search for lower electronic states, in x2c-TZVPPall (quadruple zeta from K on) with added diffuse functions, and with no counterpoise correction. Open shells are unrestricted, and so is a singlet where that lowers it. Each species has the spin that is lowest in ωB97M-V, which is the main method. ωB97M(2) is a double hybrid.", "CCSD(T)": "On restricted Hartree–Fock orbitals, in x2c-TZVPPall, plus MP2's change on going to x2c-QZVPPall with added diffuse functions. Hf to Hg instead have cc-pwCVTZ-PP and cc-pwCVQZ-PP, with core potentials. The valence is correlated, with any shells just under it, and the rest is frozen. It isn't extrapolated to a complete basis. Where CCSD(T)'s reference wasn't Hartree–Fock's lowest determinant, both runs of MP2 kept that reference, by maximum overlap. ", "thermal_terms": "An ideal gas at 1 bar, of rigid rotors with PBE0-D3(BJ)'s unscaled harmonic vibrations. The entropy of modes under about 100 cm⁻¹ is damped by Grimme's formula. Only one conformer counts, so entropies and free energies of floppy molecules are rough. All the methods share these terms, and the spin–orbit shift.", "charges_and_bond_orders": "Intrinsic charges and spin populations come from the DFT code's own form of intrinsic atomic orbitals, and bond orders are Wiberg–Mayer indices in similar orbitals.", "spin_orbit_coupling": "Its shift is that of self-consistent two-component PBE0, in a triple-zeta basis with spin–orbit core potentials on heavy atoms. A light degenerate radical has its first-order lowering instead, and a free F, Cl or Br atom has its hydride's shift plus that lowering (an atom's from the DFT code's built-in PBE atom)."}, "check_against_measurements": "This reaction counts as unchecked, as the check had too few cases like it. On 36 measured main-group bond enthalpies (nearly all to H, halogens or alkyls, and none of them to Ga or In), ωB97M-V is off by a mean of 10 kJ/mol (3.1%), and passes the marks that were set beforehand.", "check_of_the_search": "Of 139 random reactions that were searched again, with 2.5 times the effort and other random starts, 0 of 263 species and 2 of 32 saddles came out over 4 kJ/mol lower. The largest fall in a barrier was 41 kJ/mol (13%). The reaction enthalpies moved by a mean of 0.1 kJ/mol (0.04%). That leaves out 1 whose repeat hadn't ended.", "doubts": ["Some of these results are doubtful; see the notes after them."], "products_less_reactants": {"enthalpy_at_298_K_kJ_per_mol": {"ωB97M-V": 401.4, "PBE0-D3(BJ)": 367.6, "r²SCAN-D4": 354.1, "ωB97M(2)": 404.5, "CCSD(T)": 404.3}, "agreement": "The 5 values agree on its sign. They span 50 kJ/mol, or 13% of ωB97M-V's.", "its_parts_kJ_per_mol": {"ωB97M-V electronic energy": 420.2, "spin–orbit shift": -0.1, "PBE0-D3(BJ) zero-point energy": -20.9, "heating to 298 K": 2.2}, "PBE0-D3(BJ)_entropy_at_298_K_J_per_mol_K": 185, "ωB97M-V_Gibbs_energy_at_1_bar_kJ_per_mol": {"298 K": 346, "500 K": 307, "700 K": 268}, "D3(BJ)_dispersion's_part_of_PBE0's_value_kJ_per_mol": 6.1}, "the_broken_bond_in_PBE0-D3(BJ)": {"ligand": "O2CH", "binds": "by 2 of its 2 possible donor atoms", "distances_Å": {"In–O": [2.19, 2.191]}, "sum_of_those_bonds'_orders": 0.74, "ligand's_intrinsic_charge_e": -0.45, "ligand's_Bader_charge_e": -0.64, "electronic_energy_to_part_the_unrelaxed_fragments_kJ_per_mol": 406, "their_relaxation_afterwards_kJ_per_mol": {"the rest": -5, "the ligand": -17}}, "ceilings_on_the_rate": {"method": "A rough ceiling, as no path was searched: the equilibrium constant, times the rate at which the two products would rejoin if every collision of hard spheres 5 Å across did so, and at most kT/h. A barrier to rejoining, a change of spin or the need to line up makes the real rate lower, perhaps by powers of ten. It's the forward rate alone, in the high-pressure limit, so a small molecule at a reactor's pressure can be far slower, and a surface far faster. The rates aren't checked against measurements, and an error of 10 kJ/mol changes one 8-fold at 300 °C. The methods share their entropies, whose error can be tenfold too, and isn't in the spread.", "200 °C": {"log10_of_the_rate_per_s": {"ωB97M-V": -24.7, "PBE0-D3(BJ)": -21.0, "r²SCAN-D4": -19.5, "ωB97M(2)": -25.0, "CCSD(T)": -25.0}, "spread_across_methods_in_powers_of_ten": 5.6, "in_ωB97M-V": {"set_by": "the products' parting", "ΔH_kJ_per_mol": 401, "log10_of_the_prefactor_of_exp(−ΔH/RT)_per_s": 19.5}}, "300 °C": {"log10_of_the_rate_per_s": {"ωB97M-V": -16.9, "PBE0-D3(BJ)": -13.9, "r²SCAN-D4": -12.6, "ωB97M(2)": -17.2, "CCSD(T)": -17.2}, "spread_across_methods_in_powers_of_ten": 4.6, "in_ωB97M-V": {"set_by": "the products' parting", "ΔH_kJ_per_mol": 400, "log10_of_the_prefactor_of_exp(−ΔH/RT)_per_s": 19.5}}, "400 °C": {"log10_of_the_rate_per_s": {"ωB97M-V": -11.5, "PBE0-D3(BJ)": -8.9, "r²SCAN-D4": -7.8, "ωB97M(2)": -11.7, "CCSD(T)": -11.7}, "spread_across_methods_in_powers_of_ten": 3.9, "in_ωB97M-V": {"set_by": "the products' parting", "ΔH_kJ_per_mol": 399, "log10_of_the_prefactor_of_exp(−ΔH/RT)_per_s": 19.4}}}, "species": [{"species": "InCl2(O2CH)", "name": "dichloro(formato)indium", "formula": "CHCl2InO2", "spin": "singlet", "starts_relaxed": {"by the learned potential": 24, "by DFT, until clearly higher": 3}, "in_PBE0-D3(BJ)": {"bonds_to_the_centre": [{"ligand": "Cl", "count": 2, "distances_Å": {"In–Cl": 2.296}, "bond_order": 0.93, "relaxed_force_constant_N_per_m": 231, "ligand's_intrinsic_charge_e": -0.35}, {"ligand": "O2CH", "count": 1, "binds": "by 2 of its 2 possible donor atoms", "distances_Å": {"In–O": [2.19, 2.191]}, "sum_of_those_bonds'_orders": 0.74, "ligand's_intrinsic_charge_e": -0.45}], "angles_degrees": {"Cl–In–Cl": [125], "Cl–In–O": [114], "O–In–O": [60]}, "centre's_charge_e": {"intrinsic": 1.15, "Bader": 1.75}, "dipole_moment_D": 2.2, "highest_filled_level_eV": -9.3, "orbital_gap_eV": 6.99, "zero_point_energy_kJ_per_mol": 68.8, "entropy_at_298_K_J_per_mol_K": 374, "strongest_harmonic_infrared_bands_[cm⁻¹,km/mol]": [[378, 70], [401, 92], [858, 41], [1410, 93], [1608, 292]], "atoms_Å": "In 0.000 0.000 0.000; Cl -1.389 1.471 -1.086; Cl 2.294 0.101 -0.029; O -0.789 -2.041 0.103; C -1.068 -1.856 1.316; O -0.823 -0.759 1.881; H -1.533 -2.664 1.889"}}, {"species": "InCl2", "name": "indium dichloride", "formula": "Cl2In", "spin": "doublet", "⟨S²⟩_in_ωB97M-V": 0.755, "starts_relaxed": {"by the learned potential": 8, "by DFT, until clearly higher": 3}, "in_PBE0-D3(BJ)": {"bonds_to_the_centre": [{"ligand": "Cl", "count": 2, "distances_Å": {"In–Cl": 2.352}, "bond_order": 0.95, "relaxed_force_constant_N_per_m": 178, "ligand's_intrinsic_charge_e": -0.36}], "angles_degrees": {"Cl–In–Cl": [119]}, "centre's_charge_e": {"intrinsic": 0.72, "Bader": 1.12}, "centre's_intrinsic_spin_population": 0.67, "dipole_moment_D": 2.57, "highest_filled_level_eV": -7.11, "orbital_gap_eV": 2.65, "zero_point_energy_kJ_per_mol": 4.5, "entropy_at_298_K_J_per_mol_K": 312, "strongest_harmonic_infrared_bands_[cm⁻¹,km/mol]": [[320, 19], [349, 82]], "atoms_Å": "In 0.000 0.000 0.000; Cl -2.211 -0.617 0.513; Cl 1.285 -1.389 -1.397"}}, {"species": "O2CH", "name": "the neutral radical of the formato ligand", "formula": "CHO2", "smiles": "[O]C=O", "spin": "doublet", "⟨S²⟩_in_ωB97M-V": 0.756}], "notes_on_the_results": {"doubts": ["CCSD(T) is unsure for O2CH, whose T1 diagnostic is 0.050.", "The DFT code warned of O2CH in CCSD(T) (other roots, reference not lowest), so that method's value is less sure."]}, "run_times": ["search over shapes, conformers and spins, with the learned potential OrbMol-v2, 3 runs (3 to 7 atoms): 10 to 45 s each on 4 vCPUs (AMD EPYC).", "PBE0-D3(BJ) relaxations and vibrations, in the DFT code, 3 runs (3 to 7 atoms): 54 to 316 s each on 4 vCPUs (AMD EPYC).", "single points in four functionals, with PBE0's charges and bond orders, in the DFT code, 3 runs (3 to 7 atoms): 21 to 77 s each on 4 vCPUs (AMD EPYC).", "PBE0 single points without and with spin–orbit coupling, in the DFT code, 3 runs (3 to 7 atoms): 9 to 23 s each on 4 vCPUs (AMD EPYC).", "CCSD(T) in a triple-zeta basis, and MP2 in a quadruple-zeta one, in the DFT code (7 atoms): 31 s on 16 vCPUs (AMD EPYC).", "CCSD(T) in a triple-zeta basis, and MP2 in a quadruple-zeta one, in the DFT code (3 atoms): 14 s on 8 vCPUs (AMD EPYC).", "CCSD(T) in a triple-zeta basis, and MP2 in a quadruple-zeta one, in the DFT code, 2 runs (4 atoms): 28 to 47 s each on 4 vCPUs (AMD EPYC, Intel Xeon).", "PBE0-D3(BJ) single points of the two unrelaxed fragments, in the DFT code (3 atoms): 8 s on 4 vCPUs (AMD EPYC)."]}